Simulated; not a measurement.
{"formula": "Hf2Mo", "space_group": "I4/mmm", "property": "plasma frequency and Fermi velocity", "method": {"name": "r²SCAN", "program": "The DFT code and BoltzTraP2 26.3.1", "known_error": "In our tests on 28 metals, its plasma frequencies missed the measured ones by 13% in the median and were mostly too high, most of all in the magnets Fe and FeSn, at 1.7 and 2.6 times the measured."}, "notes": ["BoltzTraP2 interpolated the bands from 759 irreducible k-points. The sums over the Fermi surface are at 300 K, without spin–orbit coupling. The plasma frequency is Drude's, unscreened. All electrons are taken to have one mean free path λ, which isn't calculated. Correlations that make electrons heavier are left out.", "These are the figures of the magnetic order that is given, and can change much with that order."], "caution": "The crystal's structure or ground state is in some doubt; see the notes after the results.", "structure": {"cell": {"a": 3.373, "c": 10.489}, "sites": [["Hf", "4e", 0, 0, 0.3534], ["Mo", "2a", 0, 0, 0]], "relaxed_in": "r²SCAN", "starting_structure": "a calculated one from the Alexandria database"}, "values": {"plasma_frequency_eV": 4.67, "rms_fermi_velocity_1e5_m_per_s": 3.9, "resistivity_times_mean_free_path_1e-16_ohm_m2": 9.29, "lowest_plasma_frequency_eV": 4.15, "highest_plasma_frequency_eV": 4.92, "resistivity_times_mean_free_path_along_best_axis_1e-16_ohm_m2": 8.21, "resistivity_times_mean_free_path_along_worst_axis_1e-16_ohm_m2": 12.6, "spin_polarisation_of_current_percent": 26}, "ground_state": {"method": "r²SCAN", "program": "dft", "energy_above_hull_meV_per_atom": 87, "magnetic_order": "ferrimagnetic", "kind_of_order_is_decided_in_this_method": false}, "notes_on_the_results": {"notes": ["The plasma frequency is 4.92 eV in the ab plane and 4.15 along c, with a root mean square of 4.67.", "The resistivity times λ is 8.21 × 10⁻¹⁶ Ω m² in the ab plane and 12.6 along c, with a harmonic mean of 9.29.", "The mean plasma frequency is 3.71 eV for the majority spin and 2.85 eV for the minority spin, which add in squares. In these sums the two spins have 0.63 and 0.47 states per eV and atom, with root-mean-square velocities of 4.09 and 3.63 × 10⁵ m/s. With one relaxation time, the current's spin polarisation is 26%, in favour of the majority spin.", "The remaining notes are on the crystal's structure and ground state.", "The magnetic order is undecided, since the lowest states are too close to rank with confidence. DFT often gives a metal weak moments that the real one lacks, so this one's may not be real."]}, "run_times": {"this_property": ["r²SCAN single point with band energies (3 atoms, 4,000 k-points, bands at 117 k-points, spin-polarised): 38 s on 4 vCPUs (AMD EPYC).", "r²SCAN single point with band energies, 4 runs (3 atoms, 4,000 k-points, spin-polarised): from 12 s (bands at 320 k-points) to 35 s (bands at 338 k-points) on 16 vCPUs, summing to 85 s.", "BoltzTraP2, band interpolation and Boltzmann transport, 3 runs (3 atoms): from 9 s (9 bands, 117 irreducible k-points) to 12 s (10 bands, 759 irreducible k-points) on 4 vCPUs (Intel Xeon), summing to 30 s.", "Together these used 27 vCPU-minutes."]}}